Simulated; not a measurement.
{"formula": "BaAg2SiSe2S2", "space_group": "C2", "property": "band gap", "method": {"name": "HSE06, without phonons or spin–orbit coupling, but for the values that name the coupling", "program": "dft", "known_error": "In our tests on 80 compounds of Cu or Ag, HSE06 missed the measured gap by 0.35 eV on average, and was usually too narrow."}, "notes": ["Coordinates of k are in the reciprocal axes of the conventional cell."], "structure": {"cell": {"a": 10.549, "b": 6.901, "c": 6.897, "beta": 129.69}, "sites": [["Ag", "4c", 0.25, 0, 0.263], ["Ba", "2a", 0, 0.5141, 0], ["Si", "2b", 0, 0.9881, 0.5], ["Se", "4c", 0.1486, 0.1872, 0.8414], ["S", "4c", 0.1537, 0.8131, 0.4725]], "relaxed_in": "r²SCAN+rVV10", "starting_structure": "a calculated one from the Open Quantum Materials Database"}, "values": {"band_gap_eV": 1.59, "gap_type": "indirect", "valence_top_at": "zone-boundary point k = (1, 0, 0)", "conduction_bottom_at": "Γ", "least_direct_gap_eV": 2.18, "least_direct_gap_at": "zone-boundary point k = (1, 0, 0)", "band_gap_with_spin_orbit_eV": 1.58}, "ground_state": {"method": "r²SCAN+rVV10", "program": "dft", "energy_above_hull_meV_per_atom": 13, "band_gap_eV": 1.02, "magnetic_order": "none"}, "notes_on_the_results": {"notes": ["The gap with spin–orbit coupling is HSE06's, less the 0.01 eV that the coupling takes from the gap in r²SCAN on this structure."]}, "run_times": {"this_property": ["HSE06 single point with band energies (8 atoms, 100 k-points, bands at 3 k-points): 30 s on 16 vCPUs (AMD EPYC).", "r²SCAN single point, 2 runs (8 atoms): 10 s (60 k-points) and 21 s (192 k-points) on 4 vCPUs (AMD EPYC).", "r²SCAN single point with band energies, 2 runs (8 atoms, 60 k-points): 15 s (bands at 22 k-points) and 31 s (bands at 116 k-points) on 4 vCPUs (AMD EPYC).", "r²SCAN+SOC single point with band energies (8 atoms, 60 k-points, with a search for the band edges over many further k-points): 35 s on 16 vCPUs (AMD EPYC).", "Together these used 22 vCPU-minutes.", "Of these, the runs added for a study of the band edges with spin–orbit coupling (methods run: r²SCAN, r²SCAN+SOC) used 14 vCPU-minutes.", "A calculation may also rest on runs that weren't added for it."]}}